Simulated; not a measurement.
{"formula": "SiI4", "space_group": "Pa-3", "property": "relaxed structure and ground state", "method": {"name": "rVV10", "program": "VASP 6.6.1", "in_general": "The crystal is relaxed with density functional theory in VASP, a plane-wave PAW code, using rVV10, a nonlocal van der Waals functional, with spin. DFT starts from a learned potential's guess (PET-MAD or PET-OMat) where that lies near the starting structure, and from the starting structure too where the guess goes far. A few collinear magnetic orders are tried wherever a moment survives, and the relaxation keeps the starting symmetry unless such an order lowers it. All this is at 0 K, for perfectly ordered crystals, without zero-point energy, spin–orbit coupling or a Hubbard U. VASP gives the energies, forces and stresses, and our own optimiser moves the atoms and the cell, with the stress corrected for the finite cutoff.", "caveats": ["Spin–orbit coupling, which is left out, may narrow this gap. In our tests on 207 iodides, pooled over methods from PBE and r²SCAN to hybrids and G₀W₀, it took 0.2 eV off the gap in the median, and up to 0.5."]}, "values": {"volume_Å3_per_atom": 41.09, "density_g_per_cm3": 4.33, "formation_energy_eV_per_atom": -0.295, "band_gap_eV": 2.29, "least_direct_gap_eV": 2.29, "magnetic_order": "none"}, "structure": {"cell": {"a": 11.801}, "sites": [["Si", "8c", 0.1293, 0.1293, 0.1293], ["I", "8c", 0.2505, 0.2505, 0.2505], ["I", "24d", 0.0035, 0.2517, 0.0127]], "relaxed_in": "rVV10", "starting_structure": "a measured one from the Crystallography Open Database", "before_relaxation": {"space_group": "Pa-3", "cell": {"a": 11.98}, "sites": [["Si", "8c", 0.1307, 0.1307, 0.1307], ["I", "8c", 0.2471, 0.2471, 0.2471], ["I", "24d", 0.0081, 0.248, 0.02]]}}, "measured": ["Measured at an unlisted temperature: a = 11.980 Å (Monatshefte für Chemie 131, 813, 2000; COD 1525681). The relaxed volume is 4.4% smaller. In the measured cell, the relaxed fractional coordinates put every atom within 0.12 Å of its measured place. One Si atom's 4 nearest I in the measured crystal lie at a mean of 2.42 Å, and in the relaxed one the same atoms lie at a mean of 2.48 Å. Either the calculation or the measurement may be at fault, since published coordinates are often much less sure than the cell."], "notes_on_the_results": {"notes": ["Relaxed SiI₄: space group Pa-3, 40 atoms in the primitive cell, 41.09 Å³ per atom, 4.33 g/cm³", "Neighbours: Si has 4 I (1 at 2.48 and 3 at 2.49 Å) [SiI₄ tetrahedron]. I1 has 1 Si at 2.48 Å. I2 has 1 Si at 2.49 Å.", "The strongest bonds, judged by their lengths, form separate SiI₄ groups, and the shortest contact between those is I–I at 4.07 Å.", "Formation energy: −0.295 eV per atom, from Si (space group Fd-3m) and solid I₂ (space group Cmce).", "Magnetism: no moments survive from a start with parallel spins.", "Band gap (rVV10): 2.29 eV, direct, at Γ. Spin–orbit coupling, which is left out, may narrow this gap. In our tests on 207 iodides, pooled over methods from PBE and r²SCAN to hybrids and G₀W₀, it took 0.2 eV off the gap in the median, and up to 0.5."]}, "run_times": {"this_calculation": ["VASP, rVV10 single point (40 atoms, 4 k-points, spin-polarised, light settings): 2.5 min on 32 vCPUs (AMD EPYC).", "The learned potential PET-OMat, finite-difference Hessian to precondition DFT's relaxation, 2 runs (40 atoms): 8 s each on 4 vCPUs (Intel Xeon).", "VASP, rVV10 relaxation, 2 runs (40 atoms): 6.7 min (3×3×3 k-mesh, 3 steps) and 14 min (4 k-points, 7 steps) on 32 vCPUs.", "VASP, rVV10 single point with band energies (40 atoms, 2×2×2 k-mesh, bands at 8 k-points): 3.9 min on 32 vCPUs (Intel Xeon).", "Together these used 15 vCPU-hours."]}}